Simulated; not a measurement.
{"material": "amorphous Hf₈₃Ta₁₂Si₅ oxide", "family": "amorphous high-κ oxides", "design": {"base": "Hf", "second": "Ta", "second_percent": 12, "third": "Si", "third_percent": 5, "fourth": null, "fourth_percent": 0, "nitrogen": 0}, "nominal_atomic_percent": {"Hf": 27.12, "O": 67.32, "Si": 1.63, "Ta": 3.92}, "method": "One cell of this glass, which learned potentials quenched from the melt and DFT then relaxed. One cell's values scatter about the glass's. Springs kept the hot anions from pairing. So fast a quench leaves more disorder than a real glass has, and the composition may really crystallise or unmix. VASP then calculated the cells in r²SCAN+rVV10 at one k-point, without spin. A cell counts as relaxed if no force is over 0.15 eV/Å. A learned potential proposes how the ions follow a strain or a field, and directions in which it slides are pinned. That can leave one cell's modulus a fifth too high. The moduli are Voigt's averages, an upper bound. Neighbours are counted within 1.32 times the cation's usual distance to its three nearest anions, and their means are over the cations. The mean bond length averages each kind of bond's median. The formation energy is from the elements' crystals and molecules, whose runs had their own cutoff and k-meshes, with no correction. The electrons' responses are plain r²SCAN's. The spectrum is of independent electrons on a finer mesh, with the empty bands raised by HSE06's shift. Tauc's line is fitted where α is 30,000 to 200,000 per cm, and no gap is given where it ends well below the cells' lowest transitions. The index is at 633 nm, from ε∞ in a finite field, with that spectrum's dispersion.", "check_against_measurements": {"summary": "Against measurements on dense films and bulk glasses of oxides and oxynitrides, this method's mean error, and its root-mean-square error in a change, were: density 1% low and 5% (45 cases); Young's modulus 18% low and 21% (29 cases); index 1% high and 3% (34 cases); dielectric constant κ 3% low and 37% (76 cases); Tauc gap 13% low and 23% (31 cases, and 1 with no value). Over amorphous materials of all sorts, they were 1% high and 2% for 50 bond lengths, and 1% high and 13% for 53 coordination numbers. No formation energy or thermal conductivity was compared.", "properties": {"density": {"bar": "met", "least_change_taken_as_resolved": "12%"}, "Young's modulus": {"bar": "missed, with an error in a change of 21% (23% among films), against a bar of 11% and 64% for predicting no change", "least_change_taken_as_resolved": "26%"}, "refractive index": {"bar": "missed, with an error in a change of 4.1% among films, against a bar of 3.5% and 19% for predicting no change", "least_change_taken_as_resolved": "7%"}, "dielectric constant κ": {"bar": "missed, with an error in a change of 37% (45% among films), against a bar of 15% and 90% for predicting no change", "least_change_taken_as_resolved": "57%"}, "Tauc gap": {"bar": "missed, with an error in a change of 23%, against a bar of 9% and 39% for predicting no change", "least_change_taken_as_resolved": "26%"}, "mean bond length": {"bar": "missed, with an error in a change of 2.7% among films, against a bar of 2% and 22% for predicting no change", "least_change_taken_as_resolved": "4%"}, "mean coordination number": {"bar": "missed, with an error in a change of 13% (15% among films), against a bar of 10% and 69% for predicting no change", "least_change_taken_as_resolved": "17%"}}}, "atoms_in_the_cell": {"Hf": 27, "O": 68, "Si": 2, "Ta": 4}, "density_g_per_cm3": 8.617, "youngs_modulus_gpa": 116.369, "mean_coordination": 6.212, "mean_bond_length_angstrom": 2.066, "formation_energy_ev_per_atom": -3.565, "static_dielectric_constant": 16.743, "refractive_index": 2.039, "tauc_gap_ev": 5.213, "bulk_modulus_gpa": 106.286, "shear_modulus_gpa": 44.162, "electronic_dielectric_constant": 4.036, "hse06_gap_between_levels_at_gamma_ev": 4.931, "failures": [], "structure_from_the_learned_potential": {"cubic_cell_side_angstrom": 10.953, "positions_angstrom": {"Hf": [[6.445, 2.555, 2.741], [4.862, 8.291, 3.775], [10.821, 1.509, 7.838], [2.305, 8.746, 0.039], [3.032, 10.409, 5.394], [1.557, 4.631, 7.739], [7.918, 7.537, 9.947], [7.171, 6.921, 6.477], [4.242, 0.345, 1.846], [10.108, 6.726, 1.463], [10.922, 9.999, 5.575], [5.299, 4.459, 5.875], [3.596, 1.984, 7.211], [7.016, 5.613, 3.174], [2.083, 6.04, 2.524], [4.266, 5.775, 8.936], [8.966, 4.393, 8.014], [7.037, 4.425, 10.804], [10.277, 5.701, 5.209], [2.621, 7.314, 6.036], [1.117, 0.864, 0.87], [7.968, 10.037, 7.596], [7.28, 10.035, 1.541], [6.922, 2.068, 7.42], [3.36, 3.794, 0.305], [10.214, 2.206, 4.146], [6.051, 1.449, 10.249]], "O": [[4.534, 2.116, 3.046], [0.199, 5.094, 0.749], [6.075, 6.343, 10.225], [3.817, 7.662, 10.059], [9.877, 7.704, 10.651], [3.038, 1.555, 5.227], [8.66, 9.47, 9.543], [8.484, 2.208, 2.888], [2.557, 4.704, 9.628], [8.971, 6.185, 6.894], [6.798, 8.317, 0.507], [9.37, 10.403, 4.264], [0.114, 0.619, 9.736], [5.737, 10.7, 0.324], [5.478, 6.033, 7.353], [6.143, 4.331, 1.735], [4.231, 8.605, 5.678], [8.419, 6.593, 4.329], [2.386, 1.281, 2.338], [8.309, 5.755, 1.448], [7.238, 4.137, 6.88], [6.819, 8.982, 3.351], [1.381, 2.775, 0.088], [10.854, 4.056, 9.228], [0.186, 6.138, 3.245], [3.654, 4.197, 7.307], [2.561, 4.074, 2.186], [9.09, 2.34, 7.779], [5.033, 1.849, 8.584], [8.707, 0.274, 0.85], [10.106, 10.326, 7.624], [7.291, 3.097, 9.33], [7.291, 2.374, 0.775], [8.386, 5.54, 9.61], [6.305, 0.496, 2.57], [2.794, 10.658, 0.381], [3.695, 4.267, 4.614], [5.352, 2.447, 6.145], [0.365, 9.865, 0.651], [6.584, 3.95, 4.219], [9.645, 2.941, 0.293], [3.201, 0.068, 7.272], [1.007, 3.049, 4.084], [3.732, 5.849, 0.966], [5.9, 6.411, 4.89], [10.739, 1.181, 5.857], [4.141, 10.199, 3.645], [5.612, 6.835, 2.452], [7.132, 8.088, 8.178], [2.667, 6.525, 7.854], [10.658, 4.382, 6.856], [1.401, 7.445, 1.264], [9.536, 4.011, 4.496], [3.078, 7.111, 3.887], [9.131, 8.425, 2.26], [4.108, 8.724, 1.554], [1.643, 8.95, 6.292], [1.129, 8.797, 9.333], [4.364, 2.001, 0.446], [10.577, 1.48, 2.11], [7.595, 0.561, 6.34], [7.647, 8.778, 5.865], [5.045, 4.194, 10.139], [1.324, 5.807, 5.793], [7.089, 0.418, 8.82], [1.353, 10.533, 4.352], [10.263, 8.103, 5.117], [1.638, 2.545, 7.723]], "Si": [[0.054, 3.766, 10.825], [9.015, 1.811, 1.345]], "Ta": [[10.544, 9.672, 9.886], [2.842, 2.814, 3.767], [5.012, 7.285, 0.668], [8.676, 8.669, 4.099]]}}, "structure_relaxed_by_dft": {"cubic_cell_side_angstrom": 10.882, "positions_angstrom": {"Hf": [[6.397, 2.548, 2.733], [4.916, 8.279, 3.795], [10.669, 1.702, 7.891], [2.219, 8.688, 0.068], [3.078, 10.327, 5.393], [1.561, 4.615, 7.647], [7.926, 7.424, 10.061], [6.979, 6.807, 6.625], [4.235, 0.29, 1.807], [10.075, 6.708, 1.585], [0.056, 9.855, 5.697], [5.174, 4.495, 5.726], [3.561, 1.98, 7.166], [7.045, 5.621, 3.083], [2.27, 5.994, 2.599], [4.156, 5.738, 8.904], [8.824, 4.423, 7.813], [7.029, 4.4, 10.677], [10.34, 5.633, 5.092], [2.866, 7.215, 6.17], [1.093, 0.853, 0.856], [7.863, 9.853, 7.598], [7.312, 9.954, 1.546], [6.843, 1.954, 7.347], [3.321, 3.736, 0.306], [10.118, 2.063, 4.224], [6.014, 1.432, 10.192]], "O": [[4.508, 2.095, 2.996], [0.056, 5.166, 0.536], [6.003, 6.292, 10.121], [3.739, 7.581, 10.022], [9.881, 7.692, 10.657], [3.096, 1.56, 5.199], [8.509, 9.365, 9.602], [8.399, 2.114, 2.936], [2.52, 4.596, 9.563], [8.88, 6.125, 6.587], [6.705, 8.266, 0.562], [9.39, 10.345, 4.352], [0.024, 0.672, 9.689], [5.709, 10.61, 0.309], [4.884, 6.313, 7.051], [6.205, 4.338, 1.709], [4.366, 8.632, 5.695], [8.773, 6.525, 3.699], [2.361, 1.246, 2.338], [8.172, 5.925, 1.139], [6.896, 4.604, 6.974], [6.848, 8.918, 3.367], [1.299, 2.776, 0.11], [10.606, 3.699, 9.098], [0.361, 5.912, 3.192], [3.587, 4.182, 7.2], [2.446, 4.002, 2.142], [8.875, 2.43, 7.323], [5.02, 1.84, 8.507], [8.679, 0.304, 0.787], [9.951, 10.156, 7.667], [7.319, 3.081, 9.189], [7.197, 2.358, 0.766], [8.359, 5.525, 9.422], [6.293, 0.469, 2.542], [2.766, 10.596, 0.347], [3.624, 4.324, 4.42], [5.342, 2.525, 6.088], [0.373, 9.809, 0.656], [6.56, 3.974, 4.185], [9.492, 3.013, 0.429], [3.26, 0.057, 7.266], [0.978, 2.926, 4.153], [3.724, 5.755, 0.975], [6.083, 6.437, 4.813], [10.722, 1.116, 5.982], [4.136, 10.147, 3.619], [5.547, 6.776, 2.446], [7.028, 7.981, 8.254], [2.446, 6.476, 7.998], [10.617, 4.387, 6.805], [1.421, 7.392, 1.38], [9.479, 3.902, 4.527], [3.188, 7.092, 3.998], [9.088, 8.608, 2.173], [4.064, 8.692, 1.548], [1.775, 8.835, 6.296], [1.084, 8.751, 9.268], [4.303, 1.953, 0.426], [10.511, 1.456, 2.147], [7.319, 0.363, 6.296], [7.72, 8.546, 5.853], [5.023, 4.129, 10.052], [1.45, 5.786, 5.778], [7.106, 0.43, 8.787], [1.355, 10.485, 4.42], [10.299, 7.99, 5.07], [1.629, 2.505, 7.695]], "Si": [[10.844, 3.734, 10.73], [8.963, 1.791, 1.4]], "Ta": [[10.413, 9.612, 9.822], [2.778, 2.74, 3.694], [4.985, 7.262, 0.662], [8.713, 8.609, 4.082]]}}, "run_times": ["melt and quench on the learned potential PET-MAD-S 1.6 (with VASP's single points, to correct its pressure), 6 runs (98 to 101 atoms): 3,512 to 8,797 s each on 4 vCPUs (AMD EPYC, Intel Xeon).", "r²SCAN+rVV10 relaxation in VASP, 6 runs (98 to 101 atoms): 225 to 745 s each on 16 vCPUs (AMD EPYC, Intel Xeon).", "r²SCAN response to a field in VASP, 4 runs (98 to 101 atoms): 1,013 to 1,653 s each on 16 vCPUs (AMD EPYC, Intel Xeon).", "r²SCAN+rVV10 force constants in VASP, 4 runs (98 to 101 atoms): 593 to 1,006 s each on 16 vCPUs (AMD EPYC, Intel Xeon).", "r²SCAN+rVV10 elastic constants in VASP, 6 runs (98 to 101 atoms): 734 to 1,589 s each on 16 vCPUs (AMD EPYC, Intel Xeon).", "HSE06 levels in VASP, 4 runs (98 to 101 atoms): 159 to 327 s each on 16 vCPUs (AMD EPYC, Intel Xeon).", "r²SCAN optical spectrum in VASP, 4 runs (98 to 101 atoms): 539 to 840 s each on 16 vCPUs (AMD EPYC)."]}